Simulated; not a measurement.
{"property": "core-level binding energies and their shifts (XPS)", "surface": "β-Si₃N₄(0001) with 6.0 NH₂ and 6.0 NH per nm²", "species": "TaF5 (tantalum pentafluoride), adsorbed whole. Its Ta is bonded to 1 N of the surface. It accepts 2 hydrogen bonds.", "structure_from": "r²SCAN+rVV10 in our DFT code relaxed it, after a search with a learned potential. It's the lowest structure found in which the adsorbate stays whole, and its reactions, which may lead lower, weren't searched for. In that functional it lies at -1.90 eV from the clean slab and the free adsorbate.", "series": ["Core levels after adsorption of compounds of Ta on β-Si₃N₄(0001) with 6.0 NH₂ and 6.0 NH per nm², changing the ligands", "Core levels after adsorption of TaF5 on the metals, nitrides and oxides that meet in selective deposition, changing the surface"], "slab": "The slab was cut from the bulk crystal, with five atomic planes. Its lowest layers are held at the bulk's places, and their cut bonds are capped with H. Its top was annealed with the learned potential PET-MAD-S 1.6, and r²SCAN+rVV10 then chose among several forms. Here its cell has 45 Si, 69 N, 45 H, Ta and 5 F in all, on 1.50 nm², which makes 0.67 of the added species per nm². The crystal's own narrow channels run straight through the slab, to its held back.", "definition": "A binding energy is the energy that takes one electron out of that atom's core shell, with the other electrons relaxed and the nuclei held, as in the main line of an X-ray photoelectron spectrum (XPS). It counts from the clean face's vacuum level, with the substrate's own lines held where they are on the clean face, as spectra are aligned in practice. A measured spectrum counts from the sample's Fermi level, and so lies several eV lower, so it's the distances between the lines here, the substrate's included, that compare with one. A shift is this line less the other, so that a positive one is a higher binding energy. Its initial-state part is the change in the depth of the shell's Kohn–Sham level without a hole, and its final-state part is the rest, which is negative where the hole is better screened. Satellites, multiplets and vibrations are left out.", "method": "Plane-wave PAW DFT in VASP 6.6.1, in r²SCAN, HSE06 and PBEsol, all on that one structure, with a cutoff of 450 eV, real-space projectors, Gaussian smearing of 0.05 eV, the Γ point, and the Coulomb kernel cut off across the vacuum. The PAW files are Si_GW, N_GW, H, Ta_pv and F. Each energy is the difference of two self-consistent total energies, with and without the hole (ΔSCF). The hole is spherical and has no spin, and the rest of the core is frozen. The runs have no spin. The electron leaves the slab. Our own classical correction turns the thin slab, with a hole in every cell, into a thick solid with one hole. It treats the hole as a charge in a layered dielectric (after Komsa and Pasquarello, Phys. Rev. Lett. 110, 095505, 2013), whose permittivity is the slab's own answer to a field in r²SCAN. With a hole the bands' fillings are held, with few or no empty bands, so VASP's warnings of too few bands and of their order are expected. The energy is minimised until a step gains under 3 meV, or for at most 16 steps (twice, if those still gain over 30), in PBEsol from the ground state's orbitals, and then in each other functional from the last one's. That aims at the state which grows out of the ground state, though where the hole pulls an empty level down, electrons can drift into it. Charges are Bader's, from critic2, and count the hole's own. They're only a rough guide to a shift, since a hole makes its atom's basin swell, and the border between two atoms of one element moves easily. So a species' gain of Bader electrons overstates what the hole draws from the slab, most of all where its atom is bonded to the surface. A bond here is a distance within about 0.4 Å of the sum of two covalent radii.", "scale": "The calculation gives only differences, so each functional is made to match one measured line of each element, which no shift depends on: Ta 4f7/2 at 21.6 eV from the Fermi level in tantalum (as given by the X-Ray Data Booklet), with HSE06 made to match r²SCAN on TaCl5 gas instead; F 1s at 694.31 eV in HF gas (as given by Beach, 1985); N 1s at 405.52 eV in NH3 gas (as given by Jana and Herbert, 2023); Si 2p3/2 at 107.1 eV in SiH4 gas (our estimate from the 107.3 eV that Ozaki et al., 2016 give for Si 2p, which we take for the doublet's centre). ", "known_errors": "Our lab check was on OH, water and small molecules on oxides, half of them on TiO₂. r²SCAN missed 14 measured shifts between two lines of one element in one sample by 0.30 eV on average, or 11% of their mean size (HSE06 by 0.31 eV and PBEsol by 0.29 eV), and by 1.1 at most, and had the right sign in 14 of the 14 of 0.2 eV or more. It missed 4 distances between lines of unlike elements by 0.34 eV on average, or 0.16% (HSE06 by 0.26 eV and PBEsol by 0.53 eV), and by 0.5 at most. That met our own marks. It had no case like this one, with such a species on this sort of substrate, so these values' errors may be larger. A transition metal's own line in a compound is less sure: r²SCAN missed 6 measured shifts of Ti, Cr, Fe and Co between gases by 0.45 eV on average, or 18% (HSE06 by 0.30 eV). The scale of Ta is set in a metallic crystal, and carries over to other materials less well. On such scales r²SCAN's binding energies of gases were off from measurements by -0.1 to +0.1 eV for Sn, -1.2 to -0.3 eV for Ti, -1.1 to -0.3 eV for Cr, +0.3 to +0.4 eV for Fe and +0.2 to +0.9 eV for Co (at most 0.3%), and no other element was tested. A distance between such a line and another element's has that error too, and shifts between like compounds should be surer. On the molecules by which we chose the PAW files, r²SCAN's shifts differed on average from those of all-electron PySCF, whose whole core relaxes, by 0.19 eV for Ta (6%; 3 molecules; 0.07 eV in the final-state part alone), 0.03 eV for F (3%; 8 molecules; 0.01 eV in the final-state part alone), 0.04 eV for N (1%; 8 molecules; 0.02 eV in the final-state part alone) and 0.18 eV for Si (7%; 6 molecules; 0.11 eV in the final-state part alone). In tests on a few insulators and semiconductors, a line moved by 0.03 eV on average and 0.16 at most with the holes twice as far apart, at the same coverage (21 holes, in PBEsol); by 0.03 eV on average and 0.10 at most with a thicker slab (9 holes, in PBEsol); by 0.01 eV on average and 0.08 at most with a finer k-mesh (15 holes, in PBEsol); by 0.03 eV on average and 0.13 at most with a cutoff of 600 eV and exact projectors (9 holes, in r²SCAN). Between our thin slabs of one compound, the distance of the substrate's own lines from each other varies by up to about 0.4 eV (0.7 in SrTiO₃). No shift of a surface species from a free molecule was checked against measurements, and such a one also has the error of the face's vacuum level. The lines are for this coverage, and include the field of the species in the other cells. In three PBEsol tests outside metals, a quarter of the coverage moved a line by 0.14 to 0.37 eV, or 14 to 27% of the species' change to the vacuum level. A line also depends on its structure: bonds 0.02 Å shorter moved one molecule's Hf 4f by 0.22 eV.", "substrate": {"about": "Its own lines are of a hole on one atom near the clean slab's middle, which is only 4 Å under its outermost atoms, moved by their initial-state shifts to the mean of that element's atoms there.", "binding_energy_eV": {"Si 2p3/2": {"r²SCAN": 104.67, "HSE06": 104.68, "PBEsol": 104.55}, "N 1s": {"r²SCAN": 400.42, "HSE06": 400.44, "PBEsol": 400.55}}, "standard_deviation_of_those_atoms'_levels_in_r²SCAN_eV": {"Si": 0.05, "N": 0.1}, "electronic_permittivity_in_the_slab's_middle_in_r²SCAN": 4.0, "change_of_the_vacuum_level_from_the_clean_face's_in_r²SCAN_eV": 1.1}, "lines": [{"line": "Ta 4f7/2", "atom": "Ta1", "which_is": "Ta in TaF5, bonded to 5 F, and to N of the surface", "atoms_like_it_with_itself": 1, "bond_lengths_ang": {"F": [1.86, 1.89, 1.89, 1.89, 1.9], "surface N": [2.23]}, "height_over_the_clean_face's_outermost_heavy_atom_ang": 2.2, "binding_energy_eV": {"r²SCAN": null, "HSE06": null, "PBEsol": null}}, {"line": "F 1s", "atom": "F2", "which_is": "F in TaF5, bonded to Ta", "atoms_like_it_with_itself": 5, "bond_lengths_ang": {"Ta": [1.9]}, "hydrogen_bonds": ["accepted from N, 2.16 Å from the H"], "height_over_the_clean_face's_outermost_heavy_atom_ang": 1.8, "binding_energy_eV": {"r²SCAN": 689.63, "HSE06": 689.62, "PBEsol": 689.59}, "shifts": [{"from": "free TaF5's F bonded to Ta (the mean of 5 such atoms, at 693.10 eV in r²SCAN, which lie from 692.56 to 693.46)", "eV": {"r²SCAN": -3.47, "HSE06": -3.5, "PBEsol": -3.49}, "initial-state_part_in_r²SCAN_eV": -2.19, "final-state_part_in_r²SCAN_eV": -1.28}], "in_r²SCAN": {"bader_charge_without_and_with_the_hole_e": [-0.69, 0.03], "species'_gain_of_bader_electrons_with_the_hole": 0.14, "range_of_the_like_atoms'_initial-state_shifts_from_this_one_eV": [-0.04, 0.29], "correction_for_the_hole's_images_already_included_eV": 2.36}}, {"line": "N 1s", "atom": "N3", "which_is": "surface N bonded to 2 H and Si, and to Ta of the species", "atoms_like_it_with_itself": 1, "bond_lengths_ang": {"H": [1.02, 1.03], "Si": [1.79], "species Ta": [2.23]}, "hydrogen_bonds": ["donated to N, 2.34 Å from the H", "donated to N, 1.95 Å from the H"], "height_over_the_clean_face's_outermost_heavy_atom_ang": 0.0, "binding_energy_eV": {"r²SCAN": 402.93, "HSE06": 403.03, "PBEsol": 402.87}, "shifts": [{"from": "the substrate's own line", "eV": {"r²SCAN": 2.51, "HSE06": 2.6, "PBEsol": 2.32}, "initial-state_part_in_r²SCAN_eV": 1.82, "final-state_part_in_r²SCAN_eV": 0.69}], "in_r²SCAN": {"bader_charge_without_and_with_the_hole_e": [-1.64, -1.46], "correction_for_the_hole's_images_already_included_eV": 2.12}}], "agreement_of_the_functionals": {"shifts_whose_sign_they_agree_on": 2, "shifts_whose_sign_they_disagree_on": 0, "their_mean_span": "0.15 eV, or 5% of the shifts' mean size"}, "clean_face's_top_atoms'_binding_energies_in_r²SCAN_eV": ["N bonded to 2 H and Si, 0.0 Å deep: 402.16", "N bonded to H and 2 Si, 1.5 Å deep: 400.95", "N bonded to 3 Si, 1.2 Å deep: 400.59", "N bonded to 3 Si, 2.9 Å deep: 400.64"], "structure": {"about": "In Å, with z along the outward normal. The atoms with lines are numbered, and the rest of the species and the slab's nearest atoms follow.", "cell_ang": [[13.158, 0.0, 0.0], [-6.579, 11.395, 0.0], [0.0, 0.0, 23.0]], "atoms": ["Ta1 0.00 0.00 0.00", "F2 1.49 -1.14 -0.32", "N3 -0.42 0.01 -2.20", "F 0.25 0.03 1.85", "F -1.52 1.12 0.06", "F 1.11 1.47 -0.41", "F -1.10 -1.54 -0.07", "H -0.98 -0.83 -2.32", "H -1.09 0.77 -2.38", "Si 0.67 0.00 -3.62", "H 1.33 2.95 -1.91", "H 3.27 -0.45 -1.33", "H 1.58 -3.15 -1.30", "N -2.53 1.11 -3.65", "H -3.04 0.49 -3.01", "N 1.69 -1.35 -3.45", "H 2.38 1.37 -2.93", "N -0.29 0.08 -5.05", "N 1.64 1.40 -3.63", "H -3.12 3.21 -1.30", "H -1.21 -2.82 -2.81", "N 1.63 3.88 -2.15", "N 3.79 -0.20 -2.16", "N -0.66 -2.73 -3.66", "N 1.57 -3.73 -2.14", "H 1.69 4.46 -1.33", "Si -2.02 0.25 -5.04", "H -1.80 -4.31 -1.73", "H -1.75 3.78 -2.03", "N -2.73 3.58 -2.16", "Si 1.04 -2.94 -3.56"]}, "run_times": ["the ground state of a slab in VASP, in PBEsol and then r²SCAN and then HSE06, with its answer to a field (165 atoms): 2,179 s on 16 vCPUs (AMD EPYC).", "a core hole of a slab in VASP, in PBEsol and then r²SCAN and then HSE06, 3 runs (165 atoms): 780 to 1,748 s each on 16 vCPUs (AMD EPYC, Intel Xeon)."]}